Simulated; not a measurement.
{"formula": "Sr4Cu6F19", "space_group": "I23", "property": "magnetic ground state among collinear orders", "method": {"name": "r²SCAN", "program": "dft", "known_error": "On oxides and halides that come out as metals without a U in our tests, it told rightly whether a magnet has a net moment or is an antiferromagnet in 25 of 44, and gave moments to 32 of 38 that have no magnetic order. Its competing phases and elements may have used any of our builds. Put on one zero, their energies agreed within 0.13 meV per atom in nine of ten, but about one magnetic run in fifty ended in another state."}, "notes": ["The moments are spins alone, and a site's is that within a sphere whose radius is about 0.4 of its atom's shortest bond.", "A label such as F3 counts that element's sites, in the structure's order.", "Without a U, r²SCAN can turn an insulating oxide or halide with moments into a metal.", "r²SCAN can give a metal moments that are too large, or that the real one lacks, and can choose the wrong order."], "caution": "Some of these results are doubtful; see the notes after them.", "values": {"magnetic_order": "ferromagnetic", "kind_of_order_is_decided_in_this_method": true, "net_moment_μB_per_formula_unit": 5.0, "magnetisation_T": 0.16, "site_moments_μB": {"Cu": 0.66, "F3": 0.07}, "spin_polarisation_at_fermi_level_percent": -100, "whole_band_gap_of_the_insulating_spin_eV": 4.46, "list_of_orders": [{"order": "parallel spins", "energy_meV_per_magnetic_atom": 0}, {"order": "spins opposed in none of the Cu–Cu pairs at 3.07 Å, 1/3 at 3.36 Å and none at 5.97 Å", "energy_meV_per_magnetic_atom": 7.1}, {"order": "spins opposed in 1/3 of the Cu–Cu pairs at 3.07 Å, half at 3.36 Å and none at 5.97 Å", "energy_meV_per_magnetic_atom": 12.1}, {"order": "spins opposed in all of the Cu–Cu pairs at 3.07 Å, half at 3.36 Å and all at 5.97 Å", "energy_meV_per_magnetic_atom": 15.1}]}, "structure": {"cell": {"a": 9.042}, "sites": [["Sr", "8c", 0.1612, 0.1612, 0.1612], ["Cu", "12e", 0.1697, 0.5, 0], ["F", "2a", 0, 0, 0], ["F", "12d", 0.331, 0, 0], ["F", "24f", 0.0513, 0.2961, 0.6861]], "relaxed_in": "r²SCAN", "starting_structure": "a calculated one from the Alexandria database"}, "ground_state": {"method": "r²SCAN", "program": "dft", "energy_above_hull_meV_per_atom": 41}, "notes_on_the_results": {"notes": ["By their coarse meshes of k-points, the list's energies can be several meV off.", "The polarisation is averaged over about 0.1 eV, and is negative since it favours the minority spin.", "This is the lowest state found from ten collinear starts. The list's distances and energies, per Cu, are from rougher runs with fewer k-points, on the structure relaxed from parallel spins. With the full k-points, and relaxed only where that promised a gain, the best other state lies 7.1 meV per Cu higher. The list leaves out further states, from +16.0 up.", "The ground state's Fermi level lies about 0.2 eV above a gap of about 0.7 eV, with 1 electron between them for every 29 atoms. It is a half-metal, with its gap in the majority spin."]}}